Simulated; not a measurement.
{"material": "amorphous SiO₂/largely crystalline HfO₂ with an oxide layer of 50% Ba and 50% In", "family": "dipole layers between amorphous silica and largely crystalline hafnia", "design": {"dopant": "In", "codopant": "Ba", "share": 50}, "added_cations_1e14_per_cm2": {"Ba": 3.63, "In": 3.63}, "method": "Learned potentials made this structure. NEP89 quenched the two films, and PET-MAD relaxed them, and then, with every mass set to 25 u, melted the middle of the stack at 5000 K, held it at 3200 K for 4.5 ps, cooled it to 1400 K in 9 ps and then to 100 K, and relaxed it. r²SCAN at 500 eV (PAW, Γ point, dipole correction) then relaxed it for up to 12 steps, towards 0.12 eV/Å. Atoms tagged 0 stayed where the potentials put them, and those tagged 2 moved as one body. The undoped stacks' and crystalline oxides' values were calculated beforehand in the DFT code, with the same PAW files. A threshold shift is the vacuum step of a blank, which is the same stack with a layer of HfO₂, less this stack's.", "check_against_measurements": "This method missed its check: for six elements, differences between mean shifts were 0.32 V off, where 0.25 was allowed and predicting no change gives 0.44. That supports a large change's direction, and not its size. The other quantities are unchecked. No measured shift was compared for Ba. No measured shift was compared for In.", "limits": "There is no silicon channel, gate metal or fixed charge, and the layer was put at the interface by hand. The potentials have no explicit long-range electrostatics. PET-MAD's energies favour large dipoles more than r²SCAN's do, so it probably exaggerates differences between layers. The slab's free faces can set its gap. The melt's height is fixed by an assumed volume for each oxide, which the added thickness mostly repeats.", "note": "This is one small glass. Its step scatters from glass to glass by 0.6 to 1.2 V, depending on the layer, so only the mean of many is a prediction. A state's shares are as the DFT code divides it among the atoms, and another division would give other shares.", "zero_of_the_shifts": "The blank only adds HfO₂ to HfO₂, which should shift nothing, yet its vacuum step lies 0.26 ± 0.05 V from that of the stack with no layer, for an unknown cause. So the zero of these shifts is unsure by about that much, and those from the blank were mostly more negative than the measured ones.", "threshold_shift_of_all_cells_V": {"mean": -0.942, "standard_error": 0.076, "cells": 127, "mean_from_the_stack_with_no_layer": -0.672}, "r2SCAN": {"vacuum_step_hafnia_less_silica_eV": -1.53, "slab_gap_eV": 3.634, "highest_filled_state_shares": {"O": 0.94, "Si": 0.0, "Hf": 0.03, "Ba": 0.02, "In": 0.0}, "lowest_empty_state_shares": {"O": 0.58, "Si": 0.01, "Hf": 0.18, "Ba": 0.03, "In": 0.2}, "threshold_shift_V": -0.328, "largest_force_left_eV_per_angstrom": 0.086, "dopants": {"Ba": {"effective_coordination_number": 5.98, "oxygen_bond_angstrom": 2.699, "share_of_its_oxygens_on_Si": 0.32, "share_of_its_oxygens_on_Hf": 0.77}, "In": {"effective_coordination_number": 4.32, "oxygen_bond_angstrom": 2.082, "share_of_its_oxygens_on_Si": 0.47, "share_of_its_oxygens_on_Hf": 0.6}}, "Si_O_Si_bridges": 42, "oxygens_on_one_Si": 12, "O_O_bonds": 0}, "structure_from_the_learned_potentials": {"cell_angstrom": [10.5, 10.5, 30.0], "elements": "O O Si O Si O O O O O Si Si O O O O O O O Si O O Si O O O O O Si O O O O Si O Si O Si O O Si O O O Si O O O Si O Si Si Si Si Si O O O O O O O O O Si Si Si Si O Si O Si Hf O O O Hf Hf O O O O O O Hf Hf O O O O O O O O O O O O O O O Hf Hf O O Hf Hf O O Hf Hf O O O Hf O O Hf Hf Hf O Hf O O O O O Hf O O Hf Hf O Hf O O O O Hf Hf O O Hf Hf O Ba O O Ba In O O O Ba O Ba In O In O In O", "tags": "000100110111100000111011001101010000010101100100101111111100111110000000112212212121222121111221222222112111122221221122112121122211211112121112111111111111111111", "positions_angstrom": [[3.497, 2.172, 6.535], [4.709, 10.22, 8.862], [0.591, 2.062, 8.897], [7.478, 2.595, 9.361], [2.102, 1.363, 6.546], [1.678, 7.81, 5.438], [0.788, 1.731, 10.428], [3.289, 2.988, 10.948], [9.574, 1.588, 8.554], [8.367, 0.727, 10.917], [7.068, 4.008, 9.958], [9.052, 4.054, 12.302], [5.684, 3.826, 10.788], [1.025, 2.388, 5.88], [9.637, 4.157, 6.628], [4.038, 8.484, 6.09], [7.383, 0.137, 8.504], [5.687, 0.768, 6.695], [3.44, 9.131, 10.996], [4.396, 3.439, 9.856], [10.002, 6.341, 10.791], [10.448, 8.305, 9.17], [4.739, 9.956, 10.504], [8.243, 4.494, 10.954], [1.365, 6.654, 7.818], [8.922, 6.267, 8.249], [7.943, 7.833, 9.937], [2.191, 7.214, 9.959], [2.509, 8.99, 6.196], [8.577, 8.624, 12.314], [2.26, 10.498, 5.67], [4.574, 0.84, 11.327], [4.19, 7.248, 8.466], [8.236, 1.189, 9.372], [9.948, 6.637, 5.903], [6.011, 10.142, 7.837], [7.526, 5.428, 6.209], [3.586, 6.375, 9.706], [5.747, 3.474, 6.61], [1.24, 9.024, 16.839], [4.978, 2.168, 7.15], [9.16, 5.177, 13.466], [0.082, 3.463, 12.144], [4.911, 2.234, 8.793], [9.001, 5.64, 6.757], [6.7, 6.866, 12.137], [5.216, 6.1, 6.57], [1.629, 1.094, 8.094], [0.654, 1.946, 11.991], [0.963, 3.523, 8.257], [3.159, 7.864, 12.015], [9.354, 7.132, 9.552], [2.64, 8.903, 17.633], [3.607, 1.891, 12.101], [7.276, 8.14, 11.368], [3.75, 4.819, 9.242], [3.982, 6.556, 11.304], [2.073, 1.439, 12.565], [6.573, 4.87, 8.663], [2.074, 9.091, 7.748], [7.642, 0.373, 13.585], [6.113, 9.253, 11.032], [10.131, 0.947, 12.772], [3.729, 8.717, 16.479], [8.527, 1.104, 12.485], [6.244, 4.941, 7.056], [4.938, 7.596, 7.098], [1.471, 7.997, 8.744], [6.199, 8.6, 7.37], [1.042, 6.544, 6.219], [1.518, 5.007, 5.935], [0.704, 3.779, 6.655], [9.688, 9.347, 20.416], [4.397, 5.231, 20.8], [6.367, 6.528, 22.747], [9.867, 4.005, 22.557], [4.47, 6.451, 19.114], [8.117, 5.412, 23.039], [8.112, 9.292, 24.493], [8.786, 2.721, 19.638], [6.367, 4.003, 22.555], [8.55, 5.352, 20.605], [2.866, 6.527, 22.749], [9.95, 7.717, 19.194], [4.616, 5.413, 23.039], [1.115, 0.165, 23.025], [8.12, 6.853, 24.559], [3.115, 10.245, 18.507], [9.866, 1.284, 22.739], [4.77, 8.088, 20.277], [8.519, 9.689, 16.242], [1.138, 10.008, 20.832], [7.915, 8.111, 20.67], [4.614, 9.292, 24.497], [4.616, 6.852, 24.562], [1.041, 3.361, 19.224], [6.364, 9.256, 22.544], [4.614, 4.039, 24.508], [9.866, 6.53, 22.737], [4.614, 1.597, 24.554], [9.867, 9.258, 22.542], [6.367, 8.002, 24.13], [5.769, 8.765, 16.711], [4.568, 0.014, 20.961], [2.866, 9.253, 22.543], [6.092, 4.95, 16.795], [9.987, 3.965, 20.445], [5.478, 5.06, 14.901], [6.407, 5.531, 18.863], [1.115, 5.413, 23.038], [9.867, 8.0, 24.124], [1.117, 4.039, 24.51], [1.116, 1.596, 24.556], [3.807, 2.466, 19.58], [2.866, 8.002, 24.13], [2.865, 1.279, 22.738], [8.096, 0.092, 20.913], [4.416, 1.441, 17.912], [9.866, 2.746, 24.137], [6.366, 2.745, 24.136], [3.134, 5.007, 18.508], [9.834, 8.647, 17.312], [8.115, 4.038, 24.512], [9.697, 10.173, 18.589], [2.864, 4.003, 22.554], [6.51, 8.025, 15.04], [7.912, 4.377, 16.184], [4.614, 0.163, 23.023], [1.111, 6.851, 24.56], [6.366, 1.28, 22.741], [9.397, 5.579, 15.597], [2.781, 4.025, 20.308], [8.116, 1.596, 24.558], [3.055, 9.337, 20.431], [1.159, 5.144, 20.994], [8.792, 6.772, 17.18], [9.763, 7.467, 14.7], [1.115, 9.291, 24.496], [8.052, 6.776, 19.239], [8.116, 0.166, 23.024], [5.102, 6.752, 17.171], [6.091, 0.61, 18.955], [6.374, 9.555, 20.268], [2.866, 2.745, 24.133], [1.652, 7.856, 12.582], [6.233, 2.38, 14.644], [4.036, 8.125, 13.373], [0.484, 4.692, 16.206], [6.352, 3.059, 20.264], [8.219, 8.986, 14.342], [5.603, 3.088, 17.319], [4.2, 2.138, 13.533], [2.685, 7.829, 18.867], [8.223, 1.456, 17.595], [2.889, 2.058, 16.707], [2.874, 10.376, 14.656], [5.461, 6.696, 13.718], [6.795, 8.47, 18.443], [10.231, 7.168, 12.621], [5.362, 0.251, 16.369], [1.866, 3.702, 17.316], [8.19, 2.71, 12.762]]}, "structure_after_r2SCAN": {"cell_angstrom": [10.5, 10.5, 30.0], "elements": "O O Si O Si O O O O O Si Si O O O O O O O Si O O Si O O O O O Si O O O O Si O Si O Si O O Si O O O Si O O O Si O Si Si Si Si Si O O O O O O O O O Si Si Si Si O Si O Si Hf O O O Hf Hf O O O O O O Hf Hf O O O O O O O O O O O O O O O Hf Hf O O Hf Hf O O Hf Hf O O O Hf O O Hf Hf Hf O Hf O O O O O Hf O O Hf Hf O Hf O O O O Hf Hf O O Hf Hf O Ba O O Ba In O O O Ba O Ba In O In O In O", "tags": "000100110111100000111011001101010000010101100100101111111100111110000000112212212121222121111221222222112111122221221122112121122211211112121112111111111111111111", "positions_angstrom": [[3.497, 2.172, 6.535], [4.709, 10.22, 8.862], [0.591, 2.062, 8.897], [7.476, 2.596, 9.34], [2.102, 1.363, 6.546], [1.678, 7.81, 5.438], [0.808, 1.719, 10.423], [3.296, 3.004, 10.908], [9.574, 1.588, 8.554], [8.387, 0.791, 10.93], [7.087, 4.008, 9.949], [9.148, 4.154, 12.248], [5.706, 3.817, 10.784], [1.025, 2.388, 5.88], [9.637, 4.157, 6.628], [4.038, 8.484, 6.09], [7.383, 0.137, 8.504], [5.687, 0.768, 6.695], [3.44, 9.159, 10.986], [4.418, 3.456, 9.838], [10.008, 6.339, 10.773], [10.448, 8.305, 9.17], [4.748, 9.971, 10.503], [8.276, 4.518, 10.913], [1.365, 6.654, 7.818], [8.922, 6.267, 8.249], [7.942, 7.839, 9.925], [2.197, 7.216, 9.952], [2.509, 8.99, 6.196], [8.606, 8.689, 12.267], [2.26, 10.498, 5.67], [4.595, 0.856, 11.326], [4.19, 7.248, 8.466], [8.236, 1.189, 9.372], [9.948, 6.637, 5.903], [6.011, 10.142, 7.837], [7.526, 5.428, 6.209], [3.597, 6.39, 9.715], [5.747, 3.474, 6.61], [1.44, 9.215, 16.805], [4.978, 2.168, 7.15], [9.301, 5.287, 13.405], [0.164, 3.524, 12.088], [4.911, 2.234, 8.793], [9.001, 5.64, 6.757], [6.744, 6.9, 12.152], [5.216, 6.1, 6.57], [1.629, 1.094, 8.094], [0.706, 1.99, 11.98], [0.963, 3.523, 8.257], [3.194, 7.898, 12.016], [9.352, 7.136, 9.542], [2.842, 9.122, 17.614], [3.645, 1.938, 12.07], [7.295, 8.172, 11.359], [3.775, 4.84, 9.242], [4.018, 6.596, 11.297], [2.121, 1.488, 12.568], [6.573, 4.87, 8.663], [2.074, 9.091, 7.748], [7.673, 0.497, 13.579], [6.125, 9.276, 11.026], [10.166, 1.027, 12.782], [3.96, 8.928, 16.493], [8.568, 1.216, 12.482], [6.244, 4.941, 7.056], [4.938, 7.596, 7.098], [1.471, 7.997, 8.744], [6.199, 8.6, 7.37], [1.042, 6.544, 6.219], [1.518, 5.007, 5.935], [0.704, 3.779, 6.655], [9.94, 9.622, 20.35], [4.636, 5.485, 20.748], [6.622, 6.783, 22.692], [10.122, 4.26, 22.502], [4.712, 6.707, 19.08], [8.372, 5.667, 22.984], [8.368, 9.547, 24.438], [9.037, 3.003, 19.529], [6.622, 4.258, 22.501], [8.794, 5.598, 20.583], [3.122, 6.782, 22.694], [10.181, 7.973, 19.141], [4.872, 5.668, 22.984], [1.37, 0.42, 22.97], [8.375, 7.108, 24.504], [3.299, 10.491, 18.455], [10.121, 1.539, 22.684], [5.009, 8.342, 20.243], [8.583, 9.798, 16.228], [1.38, 10.289, 20.782], [8.181, 8.36, 20.649], [4.869, 9.548, 24.442], [4.872, 7.107, 24.508], [1.301, 3.632, 19.157], [6.619, 9.511, 22.489], [4.87, 4.294, 24.454], [10.122, 6.785, 22.682], [4.87, 1.852, 24.499], [10.122, 9.514, 22.487], [6.623, 8.257, 24.075], [6.012, 9.0, 16.693], [4.818, 0.269, 20.902], [3.122, 9.508, 22.488], [6.305, 5.149, 16.803], [10.233, 4.214, 20.39], [5.567, 5.204, 14.954], [6.648, 5.754, 18.836], [1.371, 5.668, 22.983], [10.122, 8.255, 24.07], [1.372, 4.294, 24.455], [1.371, 1.851, 24.501], [4.042, 2.706, 19.547], [3.122, 8.257, 24.075], [3.121, 1.534, 22.683], [8.346, 0.354, 20.85], [4.627, 1.665, 17.886], [10.122, 3.001, 24.082], [6.621, 3.0, 24.081], [3.402, 5.254, 18.443], [10.019, 8.852, 17.264], [8.37, 4.294, 24.457], [9.91, 10.407, 18.496], [3.12, 4.258, 22.499], [6.599, 8.216, 14.98], [8.088, 4.572, 16.104], [4.87, 0.418, 22.969], [1.367, 7.106, 24.505], [6.621, 1.535, 22.686], [9.586, 5.76, 15.557], [3.025, 4.276, 20.259], [8.371, 1.852, 24.503], [3.301, 9.6, 20.392], [1.406, 5.402, 20.936], [9.034, 6.937, 17.165], [9.865, 7.632, 14.648], [1.37, 9.546, 24.441], [8.287, 7.019, 19.222], [8.371, 0.421, 22.969], [5.366, 6.996, 17.148], [6.326, 0.819, 18.883], [6.627, 9.79, 20.23], [3.121, 3.0, 24.079], [1.693, 7.832, 12.564], [6.298, 2.6, 14.606], [4.07, 8.207, 13.362], [0.691, 4.89, 16.131], [6.6, 3.288, 20.221], [8.326, 9.133, 14.292], [5.851, 3.286, 17.319], [4.272, 2.248, 13.474], [2.904, 8.069, 18.861], [8.436, 1.697, 17.496], [3.153, 2.316, 16.645], [3.138, 10.558, 14.681], [5.519, 6.835, 13.763], [7.041, 8.673, 18.432], [10.262, 7.238, 12.564], [5.543, 0.475, 16.314], [2.12, 3.963, 17.253], [8.281, 2.826, 12.764]]}, "run_times": ["melt and quench of 2 cells with the learned potential PET-MAD, 64 runs (162 atoms): 2,210 to 11,181 s each on 4 vCPUs (AMD EPYC, Intel Xeon).", "r²SCAN relaxation, 127 runs (162 atoms): 112 to 1,257 s each on 16 vCPUs (AMD EPYC, Intel Xeon).", "HSE06 single point, 4 runs (162 atoms): 539 to 985 s each on 16 vCPUs (AMD EPYC, Intel Xeon)."]}